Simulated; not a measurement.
{"formula": "Ca2AgFeO3Se", "space_group": "P4/nmm", "property": "vacancy", "of": {"defect": "Ca vacancy", "charge": 0}, "method": {"name": "r²SCAN supercell, relaxed in a fixed cell", "program": "dft", "known_error": "In 25 pure metals the vacancy's energy was 0.3 eV from the measured one on average and up to 1.1 eV off, and five vacancies other than O's in compounds with a gap were 0.2 to 1.1 eV too low; no alloy or metallic compound was checked, and of magnetic compounds only two oxides, whose O vacancies were 0.3 and 0.9 eV too high."}, "notes": ["Only the neutral defect was calculated, though in a crystal with a gap a charged one may cost less.", "An element's sites are numbered in the order in which the structure lists them.", "The remaining notes are on the crystal's structure and ground state.", "r²SCAN can choose the wrong magnetic order, or give one to a crystal that really has none."], "caution": "The crystal's structure or ground state is in some doubt; see the notes after the results.", "structure": {"origin_choice": 2, "cell": {"a": 3.877, "c": 16.014}, "sites": [["Ag", "2a", 0.75, 0.25, 0], ["Ca", "2c", 0.25, 0.25, 0.2136], ["Ca", "2c", 0.25, 0.25, 0.4191], ["Fe", "2c", 0.25, 0.25, 0.6747], ["O", "2c", 0.25, 0.25, 0.5577], ["O", "4f", 0.75, 0.25, 0.3053], ["Se", "2c", 0.25, 0.25, 0.8755]], "relaxed_in": "r²SCAN", "starting_structure": "a calculated one from the Open Quantum Materials Database"}, "values": {"formation_energy_with_its_atom_put_in_its_element_eV": null, "element_as": null, "change_of_net_moment_muB": null}, "ground_state": {"method": "r²SCAN", "program": "dft", "energy_above_hull_meV_per_atom": 26, "magnetic_order": "antiferromagnetic"}, "notes_on_the_results": {"notes": ["Its energy isn't settled. Of the 94 atoms over 5.1 Å away, it moves 2 by more than the 0.5 Å that is allowed. The largest such move is Ag's 0.50 Å, so the supercell may be too small for it, or the crystal unstable. The crystal itself has a lower form, into which the defect lets it relax. With the atom put back, the supercell of 128 atoms relaxes to 8 meV per atom under the crystal, or 1.00 eV in all. There Ag has moved furthest, by 0.52 Å, and to within 0.1 Å the space group is Cm. In a supercell of 128 atoms that repeats every 11.0 Å, the calculation gave 6.28 eV for the vacancy on Ca1, against fcc Ca (space group Fm-3m). That is after 0.12 eV was taken off, by an estimate, for electrons or holes that crowd the bands. The vacancy is set against the supercell relaxed without it, which lies 1.00 eV under the undistorted crystal. The cell's net moment changed by 0.90 μB. A lone vacancy's energy in this crystal may be very different, so nothing here counts as a value. A learned potential (PET-OMat) finds the crystal itself ready to distort, as DFT does, so DFT started from the undistorted crystal. There was no general search for other minima, and one may be lower. Eight further starting structures for DFT had a new bond between two of the vacancy's anions. One of those gave the lowest form, though those anions moved apart again. Its lead over the other forms may include the crystal's own gain.", "The remaining notes are on the crystal's structure and ground state.", "Without a U, the gap in r²SCAN of a compound with moments on an open d shell can be several times too narrow."]}, "run_times": {"this_property": ["The learned potential PET-OMat, relaxations of a supercell with a vacancy (127 atoms, 2 defect positions): 3.4 min on 16 vCPUs (AMD EPYC).", "r²SCAN relaxation in a fixed cell, 11 runs (4 k-points, spin-polarised): from 2.4 min (127 atoms, 7 steps) to 14 min (127 atoms, 11 steps) on 16 vCPUs, summing to 67 min.", "r²SCAN single point, 12 runs (spin-polarised): from 18 s (32 atoms, 32 k-points) to 5.5 min (127 atoms, 8 k-points) on 16 vCPUs, summing to 26 min.", "r²SCAN single point (32 atoms, 16 k-points, spin-polarised): 41 s on 4 vCPUs (Intel Xeon).", "Together these used 26 vCPU-hours.", "Its runs, timed or not, include those on the perfect crystal, but not any shared ones behind its element's energy."]}}